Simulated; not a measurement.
{"material": "monolayer MoSe₂ on As(01-12)", "family": "contacts to monolayer semiconductors", "design": {"channel": "MoSe2", "contact": "As", "face": "(01-12)"}, "system": "monolayer MoSe₂ on As(01-12)", "channel": "MoSe₂", "contact": "As", "contact_structure": "arsenic type", "contact_face": "(01-12)", "method": "One unstrained sheet on a slab of the contact, relaxed in r²SCAN+rVV10 by our DFT code, with 0.1 eV of Gaussian smearing, from a structure that the learned potential PET-MAD had chosen and relaxed. The free sheet's HSE06 band edges, with spin–orbit shifts from r²SCAN in VASP, are placed by the electrostatic potential at the sheet's innermost atoms. The values are the cells' weighted mean.", "check_against_measurements": {"summary": "Against published spectra of 18 monolayers on clean conductors (such as those of Bruix et al.), hole barriers were 0.20 eV off (root mean square, and 0.64 at worst), and the change from one channel to another 0.13 eV off, while three monolayer transistors' electron barriers (Xing et al. and Liu et al.) were 0.16 to 0.63 eV under the calculated ones. The change from one contact to another is much less sure: in those spectra it was 0.23 eV off, no better than predicting no change (0.20), and in devices, mostly of thicker flakes that were calculated as one sheet, it was 0.34 eV off against 0.42, a gain that rests on one laboratory's series, with only 5 of 14 large calculated changes measured at half their size or more. One more measured contact gave no result, as its relaxation didn't settle. A later comparison, with one spectrum each of MoSSe, WSSe, PtTe₂, phosphorene, arsenene and PbI₂ (such as that of Sakano et al.), was worse: their hole barriers were 0.38 eV off (0.73 for phosphorene), and a change of channel 0.41 eV, against 0.73 for predicting none. Beyond those, only the dichalcogenides of Mo and W, PtSe₂, InSe and GaSe were compared. The other properties, the metallic compounds and most of the other contacts weren't.", "properties": {"electron barrier": {"bar": "missed, with an error of 0.23 eV in a change of contact in spectra, against 0.20 for predicting no change, though it met the bar in devices and, over all the spectra, for a change of channel", "least_change_taken_as_resolved": "0.45 eV"}, "hole barrier": {"bar": "missed, with an error of 0.23 eV in a change of contact in spectra, against 0.20 for predicting no change, though it met the bar in devices and, over all the spectra, for a change of channel", "least_change_taken_as_resolved": "0.45 eV"}}, "failed": {"a barrier's change between two contacts, against spectra": "an error in a change of 0.23 eV, against a bar of 0.40 and 0.20 for predicting no change, though it beat that against devices"}}, "limits": "This is an ideal, clean and static contact to an undoped sheet, unlike a metal that is evaporated straight onto one. The free sheet's edges are moved rigidly, which leaves out the contact's screening of the gap and the mixing of their states. Barriers read from transistors can be far lower. Only pure Fe, Co and Ni have spin, and no charge density wave is looked for, though a contact's free top layer can relax into one. The sheet can shift one thin slab's work function by up to about 0.3 eV.", "definitions": "The electron barrier is the sheet's conduction edge less the Fermi level, and the hole barrier the Fermi level less its valence edge. The spacing is between the two facing planes of atoms. The work of separation parts the two without letting either relax.", "free_sheet": {"structure": "2H", "lattice_A": [3.304, 3.304], "ionisation_energy_eV": 5.622, "electron_affinity_eV": 3.817}, "values": {"electron_barrier_eV": 0.661, "hole_barrier_eV": 1.144, "work_function_of_slab_underside_eV": 4.542, "vacuum_level_change_on_adding_sheet_eV": -0.059, "rigid_work_of_separation_J_per_m2": 0.387, "spacing_between_outer_planes_A": 3.266}, "cells": [{"contact_thickness": "8 planes", "contact_strains": [0.0249, -0.0254], "area_A2": 141.78, "weight": 0.5, "values": {"electron_barrier_eV": 0.503, "hole_barrier_eV": 1.302, "work_function_of_slab_underside_eV": 4.35, "vacuum_level_change_on_adding_sheet_eV": -0.027, "rigid_work_of_separation_J_per_m2": 0.38, "spacing_between_outer_planes_A": 3.272}, "largest_force_eV_per_A": 0.024, "structure_from_learned_potential": {"cell_A": [[-1.652, 8.583, 0.0], [-16.518, 0.0, 0.0], [0.0, 0.0, 28.93]], "symbols": ["Mo", "Se", "Se", "Mo", "Se", "Se", "Mo", "Se", "Se", "Mo", "Se", "Se", "Mo", "Se", "Se", "Mo", "Se", "Se", "Mo", "Se", "Se", "Mo", "Se", "Se", "Mo", "Se", "Se", "Mo", "Se", "Se", "Mo", "Se", "Se", "Mo", "Se", "Se", "Mo", "Se", "Se", "Mo", "Se", "Se", "Mo", "Se", "Se", "As", "As", "As", "As", "As", "As", "As", "As", "As", "As", "As", "As", "As", "As", "As", "As", "As", "As", "As", "As", "As", "As", "As", "As", "As", "As", "As", "As", "As", "As", "As", "As", "As", "As", "As", "As", "As", "As", "As", "As", "As", "As", "As", "As", "As", "As", "As", "As", "As", "As", "As", "As", "As", "As", "As", "As", "As", "As", "As", "As", "As", "As", "As", "As", "As", "As", "As", "As", "As", "As", "As", "As"], "positions_A": [[-31.066, 8.502, 20.273], [-31.063, 10.411, 21.925], [-31.06, 10.409, 18.618], [-32.717, 11.365, 20.271], [-32.715, 13.271, 21.927], [-32.713, 13.272, 18.616], [-34.368, 14.227, 20.272], [-34.368, 16.133, 21.93], [-34.368, 16.135, 18.617], [-27.758, 8.505, 20.272], [-27.76, 10.412, 21.929], [-27.755, 10.41, 18.616], [-29.408, 11.366, 20.27], [-29.413, 13.271, 21.929], [-29.41, 13.274, 18.615], [-31.063, 14.224, 20.271], [-31.064, 16.132, 21.926], [-31.063, 16.134, 18.618], [-24.457, 8.504, 20.272], [-24.456, 10.41, 21.929], [-24.456, 10.412, 18.616], [-26.109, 11.365, 20.273], [-26.108, 13.272, 21.93], [-26.11, 13.273, 18.618], [-27.761, 14.225, 20.274], [-27.76, 16.134, 21.929], [-27.758, 16.132, 18.618], [-21.15, 8.503, 20.269], [-21.153, 10.41, 21.926], [-21.152, 10.412, 18.615], [-22.806, 11.362, 20.272], [-22.804, 13.271, 21.924], [-22.803, 13.271, 18.618], [-24.459, 14.224, 20.272], [-24.455, 16.133, 21.925], [-24.454, 16.131, 18.616], [-17.85, 8.503, 20.272], [-17.85, 10.412, 21.928], [-17.85, 10.411, 18.617], [-19.5, 11.365, 20.271], [-19.501, 13.273, 21.928], [-19.496, 13.271, 18.615], [-21.15, 14.227, 20.27], [-21.154, 16.133, 21.928], [-21.149, 16.134, 18.614], [0.307, 0.244, 15.226], [-2.082, 3.099, 15.228], [-5.192, 0.252, 15.226], [-4.463, 5.964, 15.227], [-7.582, 3.11, 15.226], [-10.706, 0.239, 15.228], [-9.973, 5.962, 15.227], [-13.087, 3.11, 15.226], [-15.472, 5.974, 15.226], [-12.416, 6.32, 15.209], [-13.147, 0.606, 15.211], [-1.396, 6.332, 15.211], [-15.528, 3.475, 15.213], [-2.136, 0.6, 15.209], [-6.903, 6.333, 15.212], [-4.524, 3.461, 15.209], [-7.634, 0.613, 15.212], [-10.025, 3.466, 15.211], [-1.711, 6.004, 12.775], [-2.445, 0.282, 12.775], [-7.217, 6.004, 12.775], [-4.831, 3.143, 12.775], [-7.951, 0.282, 12.775], [-12.723, 6.004, 12.775], [-10.337, 3.143, 12.775], [-13.457, 0.282, 12.775], [-15.843, 3.143, 12.775], [-12.758, 3.448, 12.781], [-15.144, 6.309, 12.781], [-1.746, 3.448, 12.781], [-15.878, 0.587, 12.781], [-4.132, 6.309, 12.781], [-7.252, 3.448, 12.781], [-4.866, 0.587, 12.781], [-9.638, 6.309, 12.781], [-10.372, 0.587, 12.781], [-1.77, 3.426, 9.502], [-4.156, 6.287, 9.502], [-7.276, 3.426, 9.502], [-4.89, 0.564, 9.502], [-9.662, 6.287, 9.502], [-12.783, 3.426, 9.502], [-10.397, 0.564, 9.502], [-15.168, 6.287, 9.502], [-15.903, 0.564, 9.502], [-12.818, 0.869, 9.464], [-15.204, 3.73, 9.464], [-1.805, 0.869, 9.464], [-17.59, 6.591, 9.464], [-4.191, 3.73, 9.464], [-7.312, 0.869, 9.464], [-6.577, 6.591, 9.464], [-9.698, 3.73, 9.464], [-12.084, 6.591, 9.464], [-1.83, 0.847, 7.05], [-4.216, 3.708, 7.05], [-7.336, 0.847, 7.05], [-6.602, 6.569, 7.05], [-9.722, 3.708, 7.05], [-12.842, 0.847, 7.05], [-12.108, 6.569, 7.05], [-15.228, 3.708, 7.05], [-17.614, 6.569, 7.05], [-14.529, 6.873, 7.0], [-15.263, 1.151, 7.0], [-3.516, 6.873, 7.0], [-1.131, 4.012, 7.0], [-4.251, 1.151, 7.0], [-9.023, 6.873, 7.0], [-6.637, 4.012, 7.0], [-9.757, 1.151, 7.0], [-12.143, 4.012, 7.0]]}, "structure_after_dft": {"cell_A": [[-1.652, 8.583, 0.0], [-16.518, 0.0, 0.0], [0.0, 0.0, 28.93]], "symbols": ["Mo", "Se", "Se", "Mo", "Se", "Se", "Mo", "Se", "Se", "Mo", "Se", "Se", "Mo", "Se", "Se", "Mo", "Se", "Se", "Mo", "Se", "Se", "Mo", "Se", "Se", "Mo", "Se", "Se", "Mo", "Se", "Se", "Mo", "Se", "Se", "Mo", "Se", "Se", "Mo", "Se", "Se", "Mo", "Se", "Se", "Mo", "Se", "Se", "As", "As", "As", "As", "As", "As", "As", "As", "As", "As", "As", "As", "As", "As", "As", "As", "As", "As", "As", "As", "As", "As", "As", "As", "As", "As", "As", "As", "As", "As", "As", "As", "As", "As", "As", "As", "As", "As", "As", "As", "As", "As", "As", "As", "As", "As", "As", "As", "As", "As", "As", "As", "As", "As", "As", "As", "As", "As", "As", "As", "As", "As", "As", "As", "As", "As", "As", "As", "As", "As", "As", "As"], "positions_A": [[-31.065, 8.501, 20.177], [-31.061, 10.412, 21.829], [-31.058, 10.406, 18.523], [-32.714, 11.364, 20.17], [-32.716, 13.271, 21.828], [-32.706, 13.271, 18.512], [-34.364, 14.226, 20.165], [-34.37, 16.13, 21.827], [-34.364, 16.136, 18.505], [-27.756, 8.503, 20.166], [-27.754, 10.408, 21.824], [-27.755, 10.408, 18.504], [-29.405, 11.363, 20.169], [-29.406, 13.269, 21.829], [-29.414, 13.27, 18.511], [-31.061, 14.222, 20.176], [-31.059, 16.132, 21.83], [-31.067, 16.129, 18.522], [-24.453, 8.504, 20.167], [-24.458, 10.409, 21.828], [-24.45, 10.413, 18.508], [-26.105, 11.364, 20.165], [-26.109, 13.27, 21.826], [-26.108, 13.274, 18.505], [-27.759, 14.224, 20.166], [-27.756, 16.131, 21.822], [-27.757, 16.131, 18.505], [-21.147, 8.501, 20.172], [-21.147, 10.409, 21.83], [-21.157, 10.408, 18.516], [-22.804, 11.361, 20.178], [-22.8, 13.272, 21.829], [-22.804, 13.267, 18.525], [-24.457, 14.224, 20.174], [-24.455, 16.133, 21.828], [-24.448, 16.129, 18.518], [-17.847, 8.502, 20.165], [-17.848, 10.409, 21.823], [-17.848, 10.411, 18.504], [-19.499, 11.363, 20.166], [-19.496, 13.27, 21.822], [-19.496, 13.269, 18.503], [-21.146, 14.225, 20.167], [-21.147, 16.13, 21.826], [-21.151, 16.13, 18.506], [0.307, 0.234, 15.242], [-2.079, 3.092, 15.239], [-5.199, 0.243, 15.239], [-4.465, 5.96, 15.236], [-7.585, 3.099, 15.242], [-10.705, 0.234, 15.238], [-9.971, 5.954, 15.241], [-13.091, 3.102, 15.236], [-15.477, 5.964, 15.24], [-12.41, 6.337, 15.193], [-13.145, 0.619, 15.192], [-1.396, 6.345, 15.195], [-15.53, 3.487, 15.194], [-2.131, 0.616, 15.194], [-6.904, 6.345, 15.194], [-4.518, 3.477, 15.192], [-7.636, 0.626, 15.195], [-10.022, 3.48, 15.195], [-1.711, 6.004, 12.753], [-2.445, 0.282, 12.753], [-7.217, 6.004, 12.753], [-4.831, 3.143, 12.753], [-7.951, 0.282, 12.753], [-12.723, 6.004, 12.753], [-10.337, 3.143, 12.753], [-13.457, 0.282, 12.753], [-15.843, 3.143, 12.753], [-12.758, 3.448, 12.764], [-15.144, 6.309, 12.764], [-1.746, 3.448, 12.764], [-15.878, 0.587, 12.764], [-4.132, 6.309, 12.764], [-7.252, 3.448, 12.764], [-4.866, 0.587, 12.764], [-9.638, 6.309, 12.764], [-10.372, 0.587, 12.764], [-1.77, 3.426, 9.686], [-4.156, 6.287, 9.686], [-7.276, 3.426, 9.686], [-4.89, 0.564, 9.686], [-9.662, 6.287, 9.686], [-12.783, 3.426, 9.686], [-10.397, 0.564, 9.686], [-15.168, 6.287, 9.686], [-15.903, 0.564, 9.686], [-12.818, 0.869, 9.626], [-15.204, 3.73, 9.626], [-1.805, 0.869, 9.626], [-17.59, 6.591, 9.626], [-4.191, 3.73, 9.626], [-7.312, 0.869, 9.626], [-6.577, 6.591, 9.626], [-9.698, 3.73, 9.626], [-12.084, 6.591, 9.626], [-1.83, 0.847, 7.187], [-4.216, 3.708, 7.187], [-7.336, 0.847, 7.187], [-6.602, 6.569, 7.187], [-9.722, 3.708, 7.187], [-12.842, 0.847, 7.187], [-12.108, 6.569, 7.187], [-15.228, 3.708, 7.187], [-17.614, 6.569, 7.187], [-14.529, 6.873, 7.133], [-15.263, 1.151, 7.133], [-3.516, 6.873, 7.133], [-1.131, 4.012, 7.133], [-4.251, 1.151, 7.133], [-9.023, 6.873, 7.133], [-6.637, 4.012, 7.133], [-9.757, 1.151, 7.133], [-12.143, 4.012, 7.133]]}}, {"contact_thickness": "10 planes", "contact_strains": [0.0249, -0.0254], "area_A2": 141.78, "weight": 0.5, "values": {"electron_barrier_eV": 0.819, "hole_barrier_eV": 0.986, "work_function_of_slab_underside_eV": 4.733, "vacuum_level_change_on_adding_sheet_eV": -0.092, "rigid_work_of_separation_J_per_m2": 0.395, "spacing_between_outer_planes_A": 3.259}, "largest_force_eV_per_A": 0.009, "structure_from_learned_potential": {"cell_A": [[-1.652, 8.583, 0.0], [-16.518, 0.0, 0.0], [0.0, 0.0, 31.826]], "symbols": ["Mo", "Se", "Se", "Mo", "Se", "Se", "Mo", "Se", "Se", "Mo", "Se", "Se", "Mo", "Se", "Se", "Mo", "Se", "Se", "Mo", "Se", "Se", "Mo", "Se", "Se", "Mo", "Se", "Se", "Mo", "Se", "Se", "Mo", "Se", "Se", "Mo", "Se", "Se", "Mo", "Se", "Se", "Mo", "Se", "Se", "Mo", "Se", "Se", "As", "As", "As", "As", "As", "As", "As", "As", "As", "As", "As", "As", "As", "As", "As", "As", "As", "As", "As", "As", "As", "As", "As", "As", "As", "As", "As", "As", "As", "As", "As", "As", "As", "As", "As", "As", "As", "As", "As", "As", "As", "As", "As", "As", "As", "As", "As", "As", "As", "As", "As", "As", "As", "As", "As", "As", "As", "As", "As", "As", "As", "As", "As", "As", "As", "As", "As", "As", "As", "As", "As", "As", "As", "As", "As", "As", "As", "As", "As", "As", "As", "As", "As", "As", "As", "As", "As", "As", "As", "As"], "positions_A": [[-20.565, 5.507, 23.167], [-20.564, 7.414, 24.823], [-20.56, 7.414, 21.51], [-22.214, 8.369, 23.165], [-22.216, 10.274, 24.824], [-22.21, 10.275, 21.509], [-23.864, 11.227, 23.165], [-23.867, 13.132, 24.824], [-23.867, 13.135, 21.511], [-17.262, 5.503, 23.168], [-17.259, 7.411, 24.822], [-17.258, 7.411, 21.513], [-18.912, 8.368, 23.167], [-18.913, 10.273, 24.826], [-18.912, 10.277, 21.511], [-20.565, 11.229, 23.168], [-20.566, 13.136, 24.825], [-20.566, 13.138, 21.511], [-13.953, 5.507, 23.163], [-13.956, 7.411, 24.823], [-13.954, 7.414, 21.508], [-15.607, 8.364, 23.166], [-15.607, 10.271, 24.822], [-15.61, 10.273, 21.512], [-17.262, 11.223, 23.169], [-17.258, 13.133, 24.821], [-17.259, 13.131, 21.516], [-10.653, 5.508, 23.166], [-10.655, 7.413, 24.826], [-10.654, 7.417, 21.511], [-12.306, 8.368, 23.166], [-12.306, 10.275, 24.822], [-12.304, 10.276, 21.509], [-13.956, 11.23, 23.164], [-13.957, 13.136, 24.821], [-13.95, 13.136, 21.507], [-7.349, 5.501, 23.168], [-7.348, 7.41, 24.822], [-7.349, 7.41, 21.516], [-9.003, 8.363, 23.169], [-9.0, 10.272, 24.821], [-8.997, 10.27, 21.514], [-10.653, 11.227, 23.166], [-10.654, 13.133, 24.824], [-10.651, 13.136, 21.512], [0.273, 0.203, 18.129], [-2.115, 3.055, 18.128], [-5.238, 0.198, 18.128], [-4.503, 5.914, 18.126], [-7.62, 3.066, 18.128], [-10.742, 0.193, 18.124], [-10.006, 5.921, 18.129], [-13.131, 3.056, 18.127], [-15.514, 5.923, 18.128], [-12.427, 6.306, 18.035], [-13.164, 0.58, 18.032], [-1.415, 6.31, 18.034], [-15.552, 3.443, 18.03], [-2.147, 0.586, 18.036], [-6.925, 6.303, 18.03], [-4.536, 3.442, 18.035], [-7.657, 0.587, 18.032], [-10.04, 3.449, 18.037], [-1.711, 6.004, 15.548], [-2.445, 0.282, 15.548], [-7.217, 6.004, 15.548], [-4.831, 3.143, 15.548], [-7.951, 0.282, 15.548], [-12.723, 6.004, 15.548], [-10.337, 3.143, 15.548], [-13.457, 0.282, 15.548], [-15.843, 3.143, 15.548], [-12.758, 3.448, 15.545], [-15.144, 6.309, 15.545], [-1.746, 3.448, 15.545], [-15.878, 0.587, 15.545], [-4.132, 6.309, 15.545], [-7.252, 3.448, 15.545], [-4.866, 0.587, 15.545], [-9.638, 6.309, 15.545], [-10.372, 0.587, 15.545], [-1.77, 3.426, 12.656], [-4.156, 6.287, 12.656], [-7.276, 3.426, 12.656], [-4.89, 0.564, 12.656], [-9.662, 6.287, 12.656], [-12.783, 3.426, 12.656], [-10.397, 0.564, 12.656], [-15.168, 6.287, 12.656], [-15.903, 0.564, 12.656], [-12.818, 0.869, 12.49], [-15.204, 3.73, 12.49], [-1.805, 0.869, 12.49], [-17.59, 6.591, 12.49], [-4.191, 3.73, 12.49], [-7.312, 0.869, 12.49], [-6.577, 6.591, 12.49], [-9.698, 3.73, 12.49], [-12.084, 6.591, 12.49], [-1.83, 0.847, 9.826], [-4.216, 3.708, 9.826], [-7.336, 0.847, 9.826], [-6.602, 6.569, 9.826], [-9.722, 3.708, 9.826], [-12.842, 0.847, 9.826], [-12.108, 6.569, 9.826], [-15.228, 3.708, 9.826], [-17.614, 6.569, 9.826], [-14.529, 6.873, 9.763], [-15.263, 1.151, 9.763], [-3.516, 6.873, 9.763], [-1.131, 4.012, 9.763], [-4.251, 1.151, 9.763], [-9.023, 6.873, 9.763], [-6.637, 4.012, 9.763], [-9.757, 1.151, 9.763], [-12.143, 4.012, 9.763], [-3.541, 6.851, 7.228], [-4.275, 1.129, 7.228], [-9.047, 6.851, 7.228], [-6.661, 3.99, 7.228], [-9.781, 1.129, 7.228], [-14.553, 6.851, 7.228], [-12.167, 3.99, 7.228], [-15.287, 1.129, 7.228], [-1.155, 3.99, 7.228], [-14.588, 4.294, 7.0], [-16.974, 7.156, 7.0], [-3.576, 4.294, 7.0], [-1.19, 1.433, 7.0], [-5.962, 7.156, 7.0], [-9.082, 4.294, 7.0], [-6.696, 1.433, 7.0], [-11.468, 7.156, 7.0], [-12.202, 1.433, 7.0]]}, "structure_after_dft": {"cell_A": [[-1.652, 8.583, 0.0], [-16.518, 0.0, 0.0], [0.0, 0.0, 31.826]], "symbols": ["Mo", "Se", "Se", "Mo", "Se", "Se", "Mo", "Se", "Se", "Mo", "Se", "Se", "Mo", "Se", "Se", "Mo", "Se", "Se", "Mo", "Se", "Se", "Mo", "Se", "Se", "Mo", "Se", "Se", "Mo", "Se", "Se", "Mo", "Se", "Se", "Mo", "Se", "Se", "Mo", "Se", "Se", "Mo", "Se", "Se", "Mo", "Se", "Se", "As", "As", "As", "As", "As", "As", "As", "As", "As", "As", "As", "As", "As", "As", "As", "As", "As", "As", "As", "As", "As", "As", "As", "As", "As", "As", "As", "As", "As", "As", "As", "As", "As", "As", "As", "As", "As", "As", "As", "As", "As", "As", "As", "As", "As", "As", "As", "As", "As", "As", "As", "As", "As", "As", "As", "As", "As", "As", "As", "As", "As", "As", "As", "As", "As", "As", "As", "As", "As", "As", "As", "As", "As", "As", "As", "As", "As", "As", "As", "As", "As", "As", "As", "As", "As", "As", "As", "As", "As", "As"], "positions_A": [[-20.563, 5.55, 23.016], [-20.561, 7.457, 24.673], [-20.559, 7.457, 21.354], [-22.212, 8.411, 23.015], [-22.211, 10.316, 24.673], [-22.209, 10.317, 21.353], [-23.861, 11.27, 23.017], [-23.863, 13.176, 24.676], [-23.868, 13.179, 21.358], [-17.26, 5.549, 23.023], [-17.258, 7.458, 24.678], [-17.253, 7.456, 21.367], [-18.909, 8.412, 23.018], [-18.913, 10.317, 24.678], [-18.908, 10.321, 21.359], [-20.561, 11.273, 23.016], [-20.565, 13.179, 24.676], [-20.563, 13.182, 21.356], [-13.951, 5.549, 23.015], [-13.952, 7.454, 24.675], [-13.953, 7.456, 21.354], [-15.603, 8.409, 23.02], [-15.604, 10.316, 24.678], [-15.611, 10.318, 21.364], [-17.26, 11.27, 23.025], [-17.256, 13.18, 24.678], [-17.259, 13.177, 21.371], [-10.649, 5.552, 23.017], [-10.654, 7.456, 24.677], [-10.651, 7.461, 21.357], [-12.303, 8.411, 23.016], [-12.304, 10.318, 24.674], [-12.303, 10.319, 21.356], [-13.954, 11.272, 23.015], [-13.952, 13.178, 24.673], [-13.949, 13.178, 21.353], [-7.347, 5.547, 23.023], [-7.344, 7.457, 24.678], [-7.352, 7.456, 21.369], [-9.002, 8.409, 23.025], [-8.998, 10.319, 24.678], [-8.996, 10.316, 21.37], [-10.651, 11.273, 23.02], [-10.652, 13.179, 24.678], [-10.646, 13.18, 21.362], [0.29, 0.214, 18.102], [-2.095, 3.069, 18.104], [-5.216, 0.208, 18.099], [-4.481, 5.926, 18.101], [-7.602, 3.075, 18.1], [-10.721, 0.205, 18.103], [-9.987, 5.934, 18.104], [-13.108, 3.066, 18.1], [-15.494, 5.933, 18.099], [-12.413, 6.315, 18.024], [-13.147, 0.587, 18.021], [-1.403, 6.317, 18.022], [-15.535, 3.45, 18.02], [-2.136, 0.595, 18.024], [-6.908, 6.309, 18.02], [-4.521, 3.451, 18.023], [-7.643, 0.592, 18.021], [-10.028, 3.457, 18.023], [-1.711, 6.004, 15.557], [-2.445, 0.282, 15.557], [-7.217, 6.004, 15.557], [-4.831, 3.143, 15.557], [-7.951, 0.282, 15.557], [-12.723, 6.004, 15.557], [-10.337, 3.143, 15.557], [-13.457, 0.282, 15.557], [-15.843, 3.143, 15.557], [-12.758, 3.448, 15.556], [-15.144, 6.309, 15.556], [-1.746, 3.448, 15.556], [-15.878, 0.587, 15.556], [-4.132, 6.309, 15.556], [-7.252, 3.448, 15.556], [-4.866, 0.587, 15.556], [-9.638, 6.309, 15.556], [-10.372, 0.587, 15.556], [-1.77, 3.426, 12.763], [-4.156, 6.287, 12.763], [-7.276, 3.426, 12.763], [-4.89, 0.564, 12.763], [-9.662, 6.287, 12.763], [-12.783, 3.426, 12.763], [-10.397, 0.564, 12.763], [-15.168, 6.287, 12.763], [-15.903, 0.564, 12.763], [-12.818, 0.869, 12.565], [-15.204, 3.73, 12.565], [-1.805, 0.869, 12.565], [-17.59, 6.591, 12.565], [-4.191, 3.73, 12.565], [-7.312, 0.869, 12.565], [-6.577, 6.591, 12.565], [-9.698, 3.73, 12.565], [-12.084, 6.591, 12.565], [-1.83, 0.847, 9.911], [-4.216, 3.708, 9.911], [-7.336, 0.847, 9.911], [-6.602, 6.569, 9.911], [-9.722, 3.708, 9.911], [-12.842, 0.847, 9.911], [-12.108, 6.569, 9.911], [-15.228, 3.708, 9.911], [-17.614, 6.569, 9.911], [-14.529, 6.873, 9.874], [-15.263, 1.151, 9.874], [-3.516, 6.873, 9.874], [-1.131, 4.012, 9.874], [-4.251, 1.151, 9.874], [-9.023, 6.873, 9.874], [-6.637, 4.012, 9.874], [-9.757, 1.151, 9.874], [-12.143, 4.012, 9.874], [-3.541, 6.851, 7.391], [-4.275, 1.129, 7.391], [-9.047, 6.851, 7.391], [-6.661, 3.99, 7.391], [-9.781, 1.129, 7.391], [-14.553, 6.851, 7.391], [-12.167, 3.99, 7.391], [-15.287, 1.129, 7.391], [-1.155, 3.99, 7.391], [-14.588, 4.294, 7.217], [-16.974, 7.156, 7.217], [-3.576, 4.294, 7.217], [-1.19, 1.433, 7.217], [-5.962, 7.156, 7.217], [-9.082, 4.294, 7.217], [-6.696, 1.433, 7.217], [-11.468, 7.156, 7.217], [-12.202, 1.433, 7.217]]}}], "run_times": ["starting structure from the learned potential PET-MAD, 2 runs (117 to 135 atoms): 76 to 89 s each on 16 vCPUs (AMD EPYC).", "r²SCAN+rVV10 relaxation in our DFT code, 2 runs (117 to 135 atoms): 454 to 2,733 s each on 60 vCPUs (AMD EPYC, Intel Xeon).", "r²SCAN+rVV10 single point in our DFT code, 2 runs (117 to 135 atoms): 180 to 367 s each on 60 vCPUs (AMD EPYC, Intel Xeon).", "r²SCAN+rVV10 single points on the whole and its two parts in our DFT code, 2 runs (117 to 135 atoms): 218 to 417 s each on 60 vCPUs (AMD EPYC, Intel Xeon)."]}